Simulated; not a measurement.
{"title": "A matched pair for the selective deposition of HfO₂: HfCpCl₃, with no inhibitor, on Ru(0001) and on HfO₂", "precursor": "HfCpCl₃ [trichloro(cyclopentadienyl)hafnium]", "series": ["Selective deposition: each precursor, with no inhibitor, on two surfaces. The first is bare Ru(0001), and the second is amorphous HfO₂ with 6.7 OH per nm²"], "method": "Plane-wave PAW DFT, on periodic slabs. Learned potentials quenched any glass and proposed the poses and paths, and r²SCAN+rVV10 refined the lowest, so it gives the structures, bond lengths and charges. The other functionals' energies are single points on those structures, with hybrids only where the slab has a gap. A lower pose or path may exist, and only a few sorts of first reaction were searched.", "known_errors": "Such calculations failed our test of whether they predict a measured selectivity. A kinetic rule, which we fixed beforehand, turned their energies into a call of growth on one surface, on the other, or with no selectivity. It was right for 22 of 50 published cases (44%), where always saying “no selectivity” is right for 25. Of the 25 selective cases it got 6 and had 3 backwards, and it called 9 of the other 25 selective. Where all the functionals agreed it was right for 19 of 38. On 24 further cases it got 11, as does that same guess. This tests the slabs, the energies and that rule together, and says nothing of any one energy's accuracy. The simpler comparisons of rates that are given here weren't tested themselves, and neither they nor the methods' agreement should be read as a forecast of whether or where a film grows. Each surface is one small, ideal patch, which is taken to stay as it is. A rate is that of the most reactive site that was found, however scarce, so a face with few such sites can seem as reactive as one with many. Steps, grain boundaries, dirt, later reactions, the precursor's decomposition in the gas and the growth of nuclei are left out, so a ratio of first steps' rates isn't a film's selectivity. This method's transition states missed our check against measurements: r²SCAN+rVV10 put 18 of 19, mostly of small molecules on silicon and metals, lower against the gas than experiments do, and was off by 0.38 eV on average (76% of their mean size, or 3.7 decades in a rate at 250 °C), and rev-vdW-DF2 by 0.30 eV (59%). A second check judged r²SCAN+rVV10's mean errors by pass marks that we fixed beforehand. Its measurements are mostly of small molecules, and its desorptions mostly of weakly bound ones, near 200 K. The 55 free-energy barriers to desorption from metals were 22% off, mostly too high, which passes, but is no better than guessing one value for all (rev-vdW-DF2 was 30% off, mostly too low, and misses). Without Au and Ag r²SCAN+rVV10's error is 32%, which would miss. The 31 on bare oxides and graphite were 18% off, which passes (rev-vdW-DF2 was 29% off, and misses). The 20 prefactors of desorption were 1.5 decades off, mostly too high, which only just passes, but is no better than guessing one value for all. The 16 free-energy barriers to a first reaction on metals were 26% off, mostly too low, which misses (rev-vdW-DF2 was 26% off, mostly too low, and misses). The 14 free-energy barriers to a layer's decomposition on metals were 51% off, mostly too high, which misses, and is no better than guessing one value for all (rev-vdW-DF2 was 50% off, and misses). The worst was four times too high, in a perfect layer that left its fragments no free site, and 3 more layers gave no value. The 10 chances that a precursor reacts at a collision were 4.2 decades off, too high in 8, which misses, and is no better than guessing one value for all (rev-vdW-DF2 was 4.0 decades off, too high in 8, and misses). About half of those references are our estimates from the dose that saturates a face, whereas the calculation is for its best site. The 12 chances that H₂ or CH₄ reacts at a collision with a metal were 1.6 decades off, too high in 12, which passes (rev-vdW-DF2 was 1.0 decades off, too high in 10, and passes). The 43 full layers' densities were 27% off, which misses. On metals the outcome was right for 42 of 43 molecules that react on heating, and 18 of 27 that leave whole, which misses. Another 5 of its slowest cases hadn't ended. No rate was checked for a precursor of Mo, Ru or Hf, on a native oxide, or for any precursor on a layer.", "definitions": "Energies are electronic ones, in eV, with no zero-point term. A binding energy, a top and a reaction energy count from the surface and the molecule apart, and are negative where they lie lower. A reaction's top is its highest saddle, or what stands in for one, and its products may lie higher still. Its barrier is that top above the whole molecule's bound state, as it's given. No barrier was searched between that state and the gas or a path's start, so the desorption barrier is taken as the binding's size. A reaction's values are those of the site where its path was followed, and its product may lie lower at another. A table of the fastest reaction's rates takes each method's own fastest at each temperature. A star marks what is bound to the surface, and ·H a molecule or ligand that has taken up a hydrogen.", "rates": {"about": "Rates are by transition-state theory, from each named method's energies on r²SCAN+rVV10's structures, with a value for each temperature. The spread is the range of the methods' logarithms. rev-vdW-DF2 and optB88-vdW are close kin, so their agreement shows little. Gases are ideal, with their translation, rigid rotation, symmetry number and spin. Calculated vibrations are r²SCAN+rVV10's harmonic ones, of the whole molecule and of the surface's light atoms that it engages. A small imaginary one counts as real, and any under 50 cm⁻¹ is raised to that. Estimated vibrations come from a rule of ours, which turns a gas's rigid motions into soft vibrations and is fitted to calculated ones, so their prefactors are only typical ones. On 919 calculated states, most of them outside that fit, it misses the free energy's thermal part by 12% on average (about 13-fold in a rate at 280 °C), and by far more with bulky ligands, so it's shifted to match a like calculated state where there is one. Every site is taken to cover 0.2 nm², to match the calculated one, to ignore its neighbours and to trap each molecule that strikes it while it's empty. Desorption follows from that by detailed balance. “At once” marks a constant over kT/h, about 10¹³ s⁻¹, where this theory fails and no spread is given. A reaction's rate is how fast an unreacted site is converted for good, if that were its only reaction. A product can fall back until its by-product leaves, or until a further step uses it up, which is assumed to take a second. Only the time that a site spends unreacted is counted, so a rate can exceed that step's. An H atom that splits off an arriving molecule on a metal is assumed not to return. The rate includes the wait for a molecule, so it can't exceed the collisions, and methods that all reach that limit may still differ on the barrier. Tunnelling, other conformers and a weakly bound molecule's free gliding are left out, so the spread isn't the whole error. These are single steps on an ideal face, and not rates of growth.", "celsius": [150, 250, 350], "pressures_Pa": {"precursor": 10}}, "surfaces": {"Ru(0001)": {"is": "bare Ru(0001)", "work_function_eV": {"r²SCAN+rVV10": 5.15}}, "HfO₂": {"is": "amorphous HfO₂ with 6.7 OH per nm²", "note": "This is one patch of 1.2 nm² of one glass, whose sites differ from each other and from other patches'.", "slab's_band_edges_from_the_vacuum_eV": {"r²SCAN+rVV10": {"highest_filled": -5.69, "lowest_empty": -1.4}, "HSE06-D3(BJ)": {"highest_filled": -6.39, "lowest_empty": -1.07}}}}, "precursor_on_the_clean_surfaces": {"Ru(0001)": {"cell": "1.01 nm², 64 atoms before the gas, 3×3 k-points and 510 eV", "doubts": ["Some of these results are doubtful; see the notes after them."], "whole_molecule": {"held_by": "4 bonds between its Hf and the face's Ru, 5 bonds between its C and the face's Ru and 2 bonds between its Cl and the face's Ru", "shortest_distances_Å": {"its Hf to the face's Ru": 2.5, "its C to the face's Ru": 2.16, "its Cl to the face's Ru": 2.5}, "its_most_stretched_bond": "Hf–C, by 104%", "bader_charge_of_the_bound_molecule_e": -0.42, "binding_energy_eV": {"r²SCAN+rVV10": -3.56, "rev-vdW-DF2": -3.04, "optB88-vdW": -2.87, "spread": "0.69 eV (19%)"}, "vibrations": "calculated", "desorption": {"log10_prefactor_per_second_at_250_C": 18.8, "log10_rate_constant_per_second": {"r²SCAN+rVV10": [-23.5, -15.4, -9.9], "rev-vdW-DF2": [-17.3, -10.4, -5.7], "optB88-vdW": [-15.3, -8.7, -4.3], "spread": [8.2, 6.7, 5.6]}}}, "fastest_reaction_by_r²SCAN+rVV10_at_250_C": {"equation": "HfCpCl₃ → C₅H₄Cl₃Hf* + H*, by C–H scission", "doubts": ["Some of these results are doubtful; see the notes after them."], "sort": "scission of one of its C–H bonds", "lengths_at_its_top_Å": {"C–H, parting": 1.53}, "bader_charge_of_the_gas's_atoms_at_its_end_e": -0.8, "barrier_eV": {"rev-vdW-DF2": 1.07, "optB88-vdW": 1.14}, "top_eV": {"rev-vdW-DF2": -1.97, "optB88-vdW": -1.73}, "reaction_energy_eV": {"r²SCAN+rVV10": -3.08, "rev-vdW-DF2": -2.51, "optB88-vdW": -2.27, "spread": "0.81 eV (26%)"}, "vibrations": "calculated", "log10_prefactor_per_second_at_250_C": 13.0, "notes_on_the_results": {"doubts": ["By r²SCAN+rVV10 at 250 °C its H could return within a second, so its rate holds only if that H is carried off.", "Its reaction energy is that of a lower form of the product, to which no way was calculated."]}}, "log10_rate_of_the_fastest_reaction_per_site_per_second": {"r²SCAN+rVV10": [3.6, 4.0], "rev-vdW-DF2": [1.2, 3.4, 4.0], "optB88-vdW": [0.4, 2.8, 3.9]}, "other_reactions": [{"equation": "HfCpCl₃ → Hf(C₅H₅)Cl₂* + Cl*", "r²SCAN+rVV10": {"reaction_energy_eV": -3.2}, "notes_on_the_results": {"doubts": ["At 250 °C its product mostly falls back."]}}], "notes_on_the_results": {"doubts": ["The bound molecule has a bond far longer than in the gas (Hf–C, by 104%), so it's only loosely called whole. Its binding, and the barriers that count from it, are those of a molecule that has already opened or partly come apart."]}}, "HfO₂": {"cell": "1.19 nm², 105 atoms before the gas, 1×1 k-points and 540 eV", "whole_molecule": {"held_by": "2 bonds between its Hf and the face's O, 1 bond between its Cl and the face's Hf and 2 hydrogen bonds between its Cl and the face's H", "shortest_distances_Å": {"its Hf to the face's O": 2.17, "its Cl to the face's Hf": 2.77, "its Cl to the face's H": 2.26}, "its_most_stretched_bond": "Hf–Cl, by 9%", "bader_charge_of_the_bound_molecule_e": -0.1, "binding_energy_eV": {"r²SCAN+rVV10": -2.4, "rev-vdW-DF2": -1.95, "optB88-vdW": -2.2, "HSE06-D3(BJ)": -2.55, "ωB97M-V": -2.57, "spread": "0.62 eV (26%)"}, "vibrations": "calculated", "desorption": {"log10_prefactor_per_second_at_250_C": 19.2, "log10_rate_constant_per_second": {"r²SCAN+rVV10": [-7.9, -2.7, 0.8], "rev-vdW-DF2": [-2.5, 1.7, 4.5], "optB88-vdW": [-5.5, -0.7, 2.4], "HSE06-D3(BJ)": [-9.7, -4.1, -0.4], "ωB97M-V": [-9.8, -4.3, -0.5], "spread": [7.3, 6.0, 5.0]}}}, "fastest_reaction_by_r²SCAN+rVV10_at_250_C": {"equation": "O–H* + HfCpCl₃ → O–HfCl₃* + CpH", "sort": "exchange of its C₅H₅ with the face's O–H", "lengths_at_its_top_Å": {"O–H, parting": 1.35, "H–C, forming": 1.31, "Hf–O, forming": 1.98}, "barrier_eV": {"r²SCAN+rVV10": 1.17, "optB88-vdW": 1.03, "HSE06-D3(BJ)": 1.25, "ωB97M-V": 1.43}, "top_eV": {"r²SCAN+rVV10": -1.24, "rev-vdW-DF2": -0.91, "optB88-vdW": -1.17, "HSE06-D3(BJ)": -1.31, "ωB97M-V": -1.13, "spread": "0.40 eV (32%)"}, "reaction_energy_with_the_by_product_in_the_gas_eV": {"r²SCAN+rVV10": -1.42, "rev-vdW-DF2": -1.22, "optB88-vdW": -1.41, "HSE06-D3(BJ)": -1.55, "ωB97M-V": -1.45, "spread": "0.33 eV (23%)"}, "desorption_barrier_of_the_by_product_eV": {"r²SCAN+rVV10": 0.31, "rev-vdW-DF2": 0.17, "optB88-vdW": 0.3, "HSE06-D3(BJ)": 0.27, "ωB97M-V": 0.35, "spread": "0.18 eV (58%)"}, "vibrations": "calculated", "log10_prefactor_per_second_at_250_C": 13.4}, "log10_rate_of_the_fastest_reaction_per_site_per_second": {"r²SCAN+rVV10": [1.4, 3.6, 4.0], "rev-vdW-DF2": [2.9, 4.0, 4.0], "optB88-vdW": [3.0, 4.0, 4.1], "HSE06-D3(BJ)": [0.5, 2.9, 3.9], "ωB97M-V": [-1.8, 1.1, 3.1], "spread": [4.8, 2.9, 1.0]}, "other_reactions": [{"equation": "HfCpCl₃ → Hf(C₅H₅)Cl₂* + Cl*", "r²SCAN+rVV10": {"top_eV": -1.72, "reaction_energy_eV": -2.12}, "notes_on_the_results": {"doubts": ["At 250 °C its product mostly falls back."]}}, {"equation": "O–H* + HfCpCl₃ → O–Hf(C₅H₅)Cl₂* + HCl", "doubts": ["Some of these results are doubtful; see the notes after them."], "r²SCAN+rVV10": {"top_eV": -1.21, "reaction_energy_with_the_by_product_in_the_gas_eV": -1.07}, "notes_on_the_results": {"doubts": ["Its top is a constrained structure, and no saddle."]}}]}}, "comparison": {"about": "These are calculated steps on ideal slabs, and no forecast of whether or where a film grows, even where the methods agree. A rule that we built on such steps called 22 of 50 published cases of selective deposition rightly (44%), where always saying “no selectivity” gets 25. What follows comes from the same states as the rates above. The precursor's uptake is how often an empty site gains it for at least a second. Where the bound molecule stays that long, every collision is assumed to count, less any that a calculated saddle before that state turns back. Otherwise it's the collisions times the chance of its likeliest reaction that leaves its central atom there. It has a range where a product can fall back or carry that atom off, or where the whole molecule, if it ignored its neighbours, would fill most sites but leaves within a second, as the further step that uses that state up takes a second or no time. Where r²SCAN+rVV10 has a by-product leave within that second, its calculated exit is the further step, and gives no range.", "log10_of_the_precursor's_uptake_on_Ru(0001)_over_that_on_HfO₂": {"r²SCAN+rVV10": [0.0, 0.0, 0.0], "rev-vdW-DF2": [0.0, 0.0, 0.0], "optB88-vdW": [0.0, 0.0, 0.0], "spread": [0.0, 0.0, 0.0]}, "at_250_C": "By r²SCAN+rVV10, on Ru(0001) the precursor binds by 3.6 eV and stays, and is assumed to be taken up at every collision, which is an upper limit, as any barrier on its way in is left out. On Ru(0001) its bound state already has a bond far longer than in the gas, and so is partly reacted. On HfO₂ the precursor binds by 2.4 eV and stays, and is assumed to be taken up at every collision, which is an upper limit, as any barrier on its way in is left out. Its calculated uptake is within tenfold on the two by all 3 methods. It's over 1 s⁻¹ on both by all 3 methods."}, "run_times": {"about": "Measured hours of all the calculations that this pair draws on, most of which other records share. A card is a GPU.", "programs": ["dft", "dft", "PET-MAD-S 1.6.0", "simple-dftd3 1.7"], "r²SCAN+rVV10": {"core_hours": 452.56}, "rev-vdW-DF2": {"core_hours": 37.6}, "optB88-vdW": {"core_hours": 26.23}, "HSE06-D3(BJ)": {"core_hours": 9.07, "card_hours": 0.05}, "ωB97M-V": {"core_hours": 44.99, "card_hours": 0.12}, "searches, and other runs": {"core_hours": 159.8, "card_hours": 0.11}}}